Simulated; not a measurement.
{"formula": "ZrSn2Cl8", "space_group": "C2/m", "property": "relaxed structure and formation energy", "method": {"name": "r²SCAN+rVV10", "program": "dft", "known_error": "On layered crystals in our tests, it missed measured formation enthalpies by 0.08 eV per atom and volumes by 1.9% on average. Its competing phases and elements may have used any of our builds. Put on one zero, their energies agreed within 0.13 meV per atom in nine of ten, but about one magnetic run in fifty ended in another state."}, "notes": ["The values with spin–orbit coupling rest on a further run, with no atom moved. All the others leave it out.", "The hull is built from a list of measured and predicted phases of these elements, in the same method. Most of those were relaxed by a learned potential and then loosely by DFT, which in a few left the potential's cell as it was.", "In our tests the cohesive energies of 22 transition metals missed by 0.4 eV per atom on average, and a compound carries its elements' errors in proportion.", "A label such as Cl1 counts that element's sites, in the structure's order.", "Our list of phases has no other structure of this formula, so none was compared.", "The gap of a halide in r²SCAN+rVV10 is typically 25 to 35% too narrow, by our tests."], "values": {"formation_energy_eV_per_atom": -1.613, "energy_above_hull_meV_per_atom": 34, "cohesive_energy_eV_per_atom": 3.74, "band_gap_eV": 2.61, "gap_is_direct": false, "least_direct_gap_eV": 2.77, "density_g_per_cm3": 3.35, "volume_Å3_per_atom": 27.63, "magnetic_order": "none", "formation_energy_with_spin_orbit_eV_per_atom": -1.607, "band_gap_with_spin_orbit_eV": 2.59, "least_direct_gap_with_spin_orbit_eV": 2.76, "dimensions_of_bonding": 2, "is_polar": false, "nearest_neighbours_Å": {"Zr–Cl": 2.41, "Sn–Cl": 2.64}, "neighbours": {"Zr": "6 Cl (2 at 2.41 and 4 at 2.51 Å) [ZrCl₆ octahedron, angles 87 to 93°]", "Sn": "7 Cl at 2.64 to 3.17 Å [1 more Cl at 3.75 Å]", "Cl1": "1 Zr at 2.41 Å and 1 Sn at 3.17 Å (Zr–Cl–Sn 162°)", "Cl2": "2 Sn at 2.64 and 2.68 Å (99° apart)", "Cl3": "1 Zr at 2.51 Å and 2 Sn at 2.93 and 3.10 Å"}, "lowest_mixture_of_other_formulas": [{"formula": "SnCl2", "space_group": "Pnma", "share_of_atoms": 0.545, "formation_energy_eV_per_atom": -1.218, "structure_is_from": "the Materials Project"}, {"formula": "ZrCl4", "space_group": "P2/c", "share_of_atoms": 0.455, "formation_energy_eV_per_atom": -2.161, "structure_is_from": "the Materials Project"}], "energy_above_that_mixture_meV_per_atom": 34}, "structure": {"cell": {"a": 11.725, "b": 8.885, "c": 6.185, "beta": 109.41}, "sites": [["Zr", "2a", 0, 0, 0], ["Sn", "4i", 0.3441, 0, 0.5725], ["Cl", "4i", 0.1208, 0, 0.7522], ["Cl", "4i", 0.4166, 0, 0.211], ["Cl", "8j", 0.1403, 0.1937, 0.243]], "relaxed_in": "r²SCAN+rVV10", "before_relaxation": {"source": "a calculated one from the Alexandria database", "space_group": "C2/m", "cell": {"a": 11.78, "b": 9.233, "c": 6.6, "beta": 110.82}, "sites": [["Zr", "2a", 0, 0, 0], ["Sn", "4i", 0.3298, 0, 0.5258], ["Cl", "4i", 0.1203, 0, 0.7693], ["Cl", "4i", 0.4206, 0, 0.225], ["Cl", "8j", 0.1419, 0.1886, 0.2404]]}}, "notes_on_the_results": {"notes": ["DFT reaches this structure both by itself and after a learned potential has taken the relaxation's first steps. No distortion of lower symmetry was looked for, except any that an order of spins or orbitals brings, so the crystal may be unstable against one.", "Through its 6 Cl, Zr shares edges with 2 Sn, and corners with 6 Sn. Through its 7 Cl, Sn shares edges with 1 Zr and 3 Sn, and corners with 3 Zr.", "The strongest bonds, judged by their lengths, form layers, and the shortest contact between those is Sn–Cl at 3.10 Å.", "The formation energy is relative to ω-Zr (lower in r²SCAN+rVV10 than its usual form), grey Sn and Cl₂ molecules.", "No moments survive from a start with parallel spins.", "The band gap is indirect, from the zone-boundary point k = (0.5, 0.5, −0.5) to the zone-boundary point k = (1, 0, −0.5). The least direct gap lies at a point near k = (0.59, 0.4, −0.43). Here k is in the reciprocal axes of the conventional cell."]}, "run_times": {"relaxation_and_ground_state": ["The learned potential PET-MAD, first guess at the structure, which DFT may not use (11 atoms): 15 s on 4 vCPUs (AMD EPYC).", "r²SCAN+rVV10 single point, 3 runs (11 atoms): from 10 s (24 k-points) to 16 s (30 k-points, spin-polarised) on 4 vCPUs (Intel Xeon), summing to 42 s.", "r²SCAN+rVV10 relaxation, 3 runs (11 atoms): from 7 s (147 k-points, 2 steps) to 12 s (30 k-points, 9 steps) on 16 vCPUs (Intel Xeon), summing to 28 s.", "r²SCAN+rVV10 relaxation, 2 runs (11 atoms, 24 k-points): 10 s (2 steps) and 12 s (4 steps) on 4 vCPUs (Intel Xeon).", "r²SCAN+rVV10 single point with band energies, 2 runs (11 atoms, 30 k-points): 10 s (bands at 42 k-points) and 19 s (bands at 90 k-points) on 16 vCPUs (Intel Xeon).", "r²SCAN+rVV10 single point with band energies (11 atoms, 30 k-points, bands at 15 k-points): 12 s on 4 vCPUs (Intel Xeon).", "r²SCAN+rVV10+SOC single point with band energies (11 atoms, 24 k-points, bands at 12 k-points): 9 s on 16 vCPUs (Intel Xeon).", "Together these used 24 vCPU-minutes."]}}